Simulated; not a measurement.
{"formula": "MgZnSe2", "space_group": "R3m", "property": "point defect", "of": {"defect": "Mg vacancy"}, "method": {"name": "HSE06 supercell at one k-point, with the atoms held where r²SCAN+rVV10 left them after a search in PBEsol, and corrected for its size", "program": "VASP 6.6.1, with our DFT code for the band gap and the permittivities, and pydefect 0.10.1 for the correction", "known_error": "This sort of defect wasn't checked systematically, but donors' levels deeper than 0.1 eV were 0.3 eV from measured ones on average, and anion vacancies' 0.5 eV; it binds localised holes less deeply than our study in r²SCAN, by up to 2 eV in the widest gaps."}, "notes": ["Charges from +4 to −2 were calculated, in a supercell of 48 atoms whose images lie 10.8 Å apart. There, at one mean-value k-point, away from Γ, VASP relaxed 46 defect structures with PBEsol, and then, with r²SCAN+rVV10, the best at each charge that the defect held. A relaxation stops, often at its first step in the second functional, once it is predicted to gain under 4 meV more in the first or 8 meV in the second, and that gain is counted. One that runs out of steps may have up to 50 meV left. The size correction (after Kumagai and Oba) uses a static permittivity of 7.7 to 8.2 by axis.", "VASP then ran HSE06 on six of the defect's structures and on the perfect cell, with the atoms held. Those are the states that were stable in r²SCAN or might become so, and the hybrid hasn't tested any other charge. The valence-band top is the perfect cell's highest level, moved by r²SCAN's step from its k-point to the true top, and the gap of 2.8 eV is HSE06's by our DFT code.", "At a charge of 0 or above, the vacancy's holes can bond the anions around it in many ways. So further starting structures brought those anions together, or moved one towards the empty site. The most promising new structures, if any, were also relaxed in r²SCAN+rVV10, and count where it finds them clearly lower. A still lower one isn't ruled out.", "The remaining notes are on the crystal's structure and ground state.", "The gap in r²SCAN+rVV10 is typically 20 to 30% too narrow, by our tests."], "caution": "Some of these results are doubtful; see the notes after them.", "values": {"host_band_gap_eV": 2.77, "stable_charges": [2, 0, -1, -2], "further_charges_may_be_stable": true, "transition_levels": [{"charges": "+2/0", "above_valence_band_eV": 0.68, "below_conduction_band_eV": 2.08}, {"charges": "0/-1", "above_valence_band_eV": 1.09, "below_conduction_band_eV": 1.67}, {"charges": "-1/-2", "above_valence_band_eV": 1.21, "below_conduction_band_eV": 1.56}]}, "structure": {"cell": {"a": 4.084, "c": 20.106}, "sites": [["Mg", "3a", 0, 0, 0], ["Zn", "3a", 0, 0, 0.5001], ["Se", "3a", 0, 0, 0.1279], ["Se", "3a", 0, 0, 0.6216]], "relaxed_in": "r²SCAN+rVV10", "starting_structure": "a calculated one from the Alexandria database"}, "ground_state": {"method": "r²SCAN+rVV10", "program": "our DFT code", "energy_above_hull_meV_per_atom": 32, "magnetic_order": "none"}, "notes_on_the_results": {"notes": ["As the Fermi level rises through the gap, the defect's charge goes from +2 to 0, then −1, then −2. (+2/0) lies 0.68 eV above the valence-band top and 2.08 eV below the conduction-band bottom. It takes more than one electron at once, and there the charge +1 lies at most 0.68 eV higher (which is what a free hole adds to the charge of 0), so the size of any negative U isn't known. (0/−1) lies 1.09 eV above the valence-band top and 1.67 eV below the conduction-band bottom. (−1/−2) lies 1.21 eV above the valence-band top and 1.56 eV below the conduction-band bottom.", "Counting from the valence-band top, the study from r²SCAN+rVV10's energies, in the same gap, has (+2/−1) unsettled at 0.55 eV; (−1/−2) at 1.61 eV. That study's energy at a charge of −1 isn't plain r²SCAN's, whose self-interaction tends to spread a carrier. The trapped hole's energy is taken from its orbital, as calculated in the same structure without that carrier.", "At a charge of −2, its 4 nearest Se (at first 2.53 to 2.57 Å away) move about 0.15 Å inwards. At a charge of −1, with one unpaired electron and 67% of the atoms' spin on one Se, its 4 nearest Se (at first 2.53 to 2.57 Å away) move by up to 0.1 Å outwards and 0.3 Å inwards. At a charge of 0, one Se atom nearby moves 1.1 Å towards the site, and then has 1 Se at 2.43 Å and 2 Mg at 2.58 Å, while one other Se atom moves 0.7 Å. At a charge of +2, one Se atom nearby moves 3.2 Å, into the empty site, and then has 3 Se at 2.55 to 2.58 Å.", "With self-interaction taken out, the study in r²SCAN traps a hole 1.61 eV from the valence-band top, at a charge of −1. Methods can differ by half an eV or more on such a carrier, even on one structure.", "At a charge of +2 it has in effect become Se on Mg's site beside a vacancy of Se. No barrier to that change was calculated, so a plain vacancy may persist, with other levels. Only the nearest neighbours are listed, so longer bonds may be left out.", "The charge −1 is stable by only 0.06 eV, which is within this method's error, so it may not be stable at all. HSE06 often makes so wide a gap too narrow, by a few tenths of an eV or, in the widest, by over 2 eV, so levels may lie further from one edge or both than is given, and one just inside the true gap may be missed.", "The remaining notes are on the crystal's structure and ground state.", "Another structure of this formula, one from Alexandria in space group Pna2_1, lies 8 meV per atom below the crystal."]}, "run_times": {"this_property": ["Our DFT code, r²SCAN single point, 2 runs (4 atoms): 5 s (108 k-points) and 8 s (500 k-points) on 4 vCPUs (AMD EPYC).", "Our DFT code, r²SCAN single point with band energies, 2 runs (4 atoms, 108 k-points): 4 s (bands at 3 k-points) and 6 s (bands at 68 k-points) on 4 vCPUs (AMD EPYC).", "Our DFT code, HSE06 single point (4 atoms, 108 k-points): 12 s on 16 vCPUs (AMD EPYC).", "Our DFT code, r²SCAN single point with band energies (4 atoms, 196 k-points, bands at 4 k-points): 4 s on 4 vCPUs (AMD EPYC).", "Our DFT code, r²SCAN DFPT Γ-point phonons, permittivity and Born charges with their ground state (4 atoms, 196 k-points, further k-points of its own for the field's response): 30 s on 4 vCPUs (AMD EPYC).", "pydefect, finite-size charge corrections, 61 runs: 2 to 5 s each on 4 vCPUs (AMD EPYC), summing to 2.7 min.", "Its runs, timed or not, include those on the perfect crystal, and the semilocal search for the defect's structures."]}}